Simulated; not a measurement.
{"layers_of": "SiH3", "formula": "SiH3", "series": "Only the coverage changes.", "face": "CsCl-type RuSi(110)", "about": "Part of a network of reactions for the thermal atomic layer deposition of RuSi on itself. The slab was cut from the crystal at rev-vdW-DF2's lattice (a = 2.931 Å), and is 6.3 Å thick, with its lowest 50% of atoms held and Ru and Si outermost. In rev-vdW-DF2 it had the lowest surface energy of 8 endings of 5 low-index faces that aren't polar, each in its smallest cell, at chemical potentials midway between those of the film's equilibria with its two neighbouring solids. In rev-vdW-DF2's tests of this slab with Cl, CO and an adatom, a finer k-mesh than the energies' moved an energy of adsorption by up to 0.03 eV (1.5%), a wider cell (where the site was the same) by 0.02 eV (1.1%), and more held layers by 0.04 eV (2.2%), where the percentages are of those energies' mean size. The film is taken to be this form of the crystal, though it may grow in another, or be amorphous.", "method": "Plane-wave PAW DFT in our DFT code. rev-vdW-DF2 made the structures and vibrations, from starts that learned potentials proposed, and r²SCAN+rVV10, optB88-vdW and RPBE are single points on those structures. optB88-vdW is close kin to rev-vdW-DF2, so their agreement shows little. RPBE has no dispersion, so it binds large fragments too weakly, to the slab and to each other. A star marks what is adsorbed. Energies are electronic, with no zero-point energy unless they say so. PET-MAD ran with D3 dispersion. The slab is Ru32Si32, with its lowest 32 atoms held, in a cell of 0.97 nm² by 22.5 Å, with a dipole correction. Its k-mesh is 2×2 shifted for structures and 3×3 for energies, which are extrapolated from a Gaussian smearing of 0.2 eV. Each energy had a search for lower electronic states. rev-vdW-DF2's also tested for a magnet, and the other methods have spin only where it found one. Each layer is the lowest that was found with every copy whole and touching the slab, and with no atom of the slab over about 1.8 Å from its site. It has to repeat with the cell, so an order that doesn't fit is missed. Copies may not come within bonding distance, of about 1.25 single bonds, except by metal, Si or B atoms, or as bare P. Nothing here tests a layer against breaking up, or against a compound of the film.", "known_errors": ["Against 9 binding energies of H, O and small molecules on Ru, Rh and Ir, derived from measurements, the mean absolute error was 0.33 eV (29% of the mean size) in rev-vdW-DF2, 0.49 (43%) in r²SCAN+rVV10, 0.33 (29%) in optB88-vdW and 0.29 (25%) in RPBE. In rev-vdW-DF2, all of them were too strong. RPBE's error is mostly that of NH₃ and two alkanes, which it binds too weakly or not at all. In rev-vdW-DF2, 7 differences between them of over 0.2 eV (0.61 on average) were 25% off, and 100% had the right sign. So rev-vdW-DF2 missed our pass mark (0.2 eV and 25%, with differences under 50% off and 85% right in sign). Trends between faces are barely tested. No measured case had a halogen, a precursor or a large ligand, or was on Mo or a compound.", "Against the 7 densest layers seen in vacuum on Ru and Rh, the mean absolute error was 0.10 of a layer (17% of the mean size) in rev-vdW-DF2, 0.14 (23%) in r²SCAN+rVV10, 0.10 (17%) in optB88-vdW and 0.08 (14%) in RPBE. Ours end where one more molecule binds by under 30 kT, partly at assumed temperatures, and Cl's and Br's were 56% and 31% too dense in rev-vdW-DF2, though slow sticking may limit the measured ones. Against 2 measured falls of binding with coverage on Ru, the mean absolute error was 0.18 eV (41% of the mean size) in rev-vdW-DF2, 0.15 (34%) in r²SCAN+rVV10, 0.18 (40%) in optB88-vdW and 0.07 (16%) in RPBE. So rev-vdW-DF2 met our pass mark (20% in the layers, and 0.2 eV and 50% in the falls). No measured case was of a large ligand, or on Mo or a compound.", "For 42 random fragments and faces, a search twice as long from another seed differed by 0.010 eV a copy on average over 216 counts (4% of their mean change with coverage), and 0.24 at worst, where no atom of the slab had moved by over 0.8 Å. Where one had, it was 0.037 eV a copy on average over 69 counts (11% of their mean change with coverage), and 0.23 at worst.", "In 54 random cases with no spin in the narrower cells, VASP's r²SCAN+rVV10 gave the changes in a copy's mean energy with coverage within 0.011 eV of this program's on average (2.4% of their mean size), and 0.05 eV at worst."], "search": "At each count the learned potential PET-MAD began 64 to 112 relaxations, of ordered and random arrangements and of changes to the lowest. Another learned potential also ranked the lowest, with short anneals. DFT relaxed up to 4 of each count, and a lower one may exist.", "reaction": "SiH4(g) → SiH3* + 0.5 H2(g)", "how_to_read": "A further copy's energy is the mean for those added since the row before. Structures have z from the clean slab's highest atom, and leave out H. Distances between copies leave out H. Only the last listed copy vibrates, with everything else still, and it needn't be a typical one.", "clean_face_in_rev-vdW-DF2": {"sides_Å": [[10.15, 0.0], [-3.38, 9.57]], "repeats_of_its_smallest_cell": 8, "work_function_eV": 5.14, "highest_atoms_Å": "Si 6.77 5.98 -2.09; Si 1.69 5.98 -2.09; Si 5.08 3.59 -2.09; Si 8.46 1.20 -2.09; Si 0.00 3.59 -2.09; Si 3.38 1.20 -2.09; Si 3.38 8.38 -2.09; Si -1.69 8.37 -2.09; Ru 4.23 5.98 -2.18; Ru -0.85 5.98 -2.18; Ru 2.54 3.59 -2.18; Ru 5.92 1.20 -2.18; Ru 7.61 3.59 -2.18; Ru 0.85 1.20 -2.18; Ru 0.85 8.37 -2.18; Ru 5.92 8.37 -2.18; Si 5.08 7.18 0.00; Si 0.00 7.18 0.00; Si 3.39 4.79 0.00; Si 6.77 2.39 0.00; Si -1.69 4.79 0.00; Si 1.69 2.39 0.00; Si 5.08 0.00 0.00; Si 0.00 0.00 0.00; Ru 5.92 4.79 -0.15; Ru 0.85 4.79 -0.15; Ru 4.23 2.39 -0.15; Ru 7.62 0.00 -0.15; Ru -0.85 2.39 -0.15; Ru 2.54 0.00 -0.15; Ru 2.54 7.18 -0.15; Ru -2.54 7.18 -0.15"}, "layers": [{"copies": 1, "per_nm²": 1.0, "each_further_copy_eV": {"rev-vdW-DF2": -1.34, "r²SCAN+rVV10": -1.46, "optB88-vdW": -1.2, "RPBE": -0.82, "range": "0.64 eV, 53% of their mean size (0.26 eV without RPBE)", "signs": "agree"}, "in_rev-vdW-DF2": {"copies_by_their_bonds": {"H to 1 Ru; Si to 2 Ru": 1}, "bonds_to_the_slab_Å": {"H–Ru": "1.74", "Si–Ru": "2.41 to 2.59"}, "mean_bader_charge_e": 0.11, "work_function_eV": 5.08, "largest_move_of_a_slab_atom_Å": 0.15, "the_last_copy's_wavenumbers_cm-1": "101 167 301 375 500 603 645 940 1117 1533 2102 2109", "structure_Å": "Si 3.49 1.35 1.99"}}, {"copies": 2, "per_nm²": 2.1, "each_further_copy_eV": {"rev-vdW-DF2": -1.32, "r²SCAN+rVV10": -1.44, "optB88-vdW": -1.19, "RPBE": -0.76, "range": "0.68 eV, 58% of their mean size (0.25 eV without RPBE)", "signs": "agree"}, "mean_of_all_copies_eV": {"rev-vdW-DF2": -1.33, "r²SCAN+rVV10": -1.45, "optB88-vdW": -1.2, "RPBE": -0.79}, "in_rev-vdW-DF2": {"copies_by_their_bonds": {"H to 1 Ru; Si to 2 Ru": 2}, "bonds_to_the_slab_Å": {"H–Ru": "1.74", "Si–Ru": "2.41 to 2.59"}, "to_the_nearest_other_copy_Å": "4.86", "mean_bader_charge_e": 0.11, "work_function_eV": 5.04, "largest_move_of_a_slab_atom_Å": 0.16, "the_last_copy's_wavenumbers_cm-1": "94 170 303 366 501 603 642 948 1119 1536 2102 2109", "structure_Å": "Si -1.79 8.22 2.00; Si 0.10 3.74 2.00"}}, {"copies": 3, "per_nm²": 3.1, "each_further_copy_eV": {"rev-vdW-DF2": -1.29, "r²SCAN+rVV10": -1.42, "optB88-vdW": -1.17, "RPBE": -0.71, "range": "0.71 eV, 62% of their mean size (0.25 eV without RPBE)", "signs": "agree"}, "mean_of_all_copies_eV": {"rev-vdW-DF2": -1.32, "r²SCAN+rVV10": -1.44, "optB88-vdW": -1.19, "RPBE": -0.76}, "in_rev-vdW-DF2": {"copies_by_their_bonds": {"H to 1 Ru; Si to 2 Ru": 3}, "bonds_to_the_slab_Å": {"H–Ru": "1.74 to 1.77", "Si–Ru": "2.40 to 2.63"}, "to_the_nearest_other_copy_Å": "4.88 to 4.89", "mean_bader_charge_e": 0.1, "work_function_eV": 5.04, "largest_move_of_a_slab_atom_Å": 0.17, "the_last_copy's_wavenumbers_cm-1": "91 166 298 364 501 589 661 947 1228 1457 2100 2106", "structure_Å": "Si 4.97 3.44 2.01; Si 3.49 8.51 2.02; Si 0.10 3.74 2.02"}}, {"copies": 4, "per_nm²": 4.1, "each_further_copy_eV": {"rev-vdW-DF2": -1.37, "r²SCAN+rVV10": -1.51, "optB88-vdW": -1.25, "RPBE": -0.75, "range": "0.76 eV, 62% of their mean size (0.26 eV without RPBE)", "signs": "agree"}, "mean_of_all_copies_eV": {"rev-vdW-DF2": -1.33, "r²SCAN+rVV10": -1.45, "optB88-vdW": -1.2, "RPBE": -0.76}, "in_rev-vdW-DF2": {"copies_by_their_bonds": {"H to 1 Ru; Si to 2 Ru": 4}, "bonds_to_the_slab_Å": {"H–Ru": "1.77", "Si–Ru": "2.40 to 2.64"}, "to_the_nearest_other_copy_Å": "4.92", "mean_bader_charge_e": 0.1, "work_function_eV": 4.99, "largest_move_of_a_slab_atom_Å": 0.19, "the_last_copy's_wavenumbers_cm-1": "90 166 301 356 503 593 661 945 1242 1452 2100 2103", "structure_Å": "Si 5.16 3.70 2.02; Si -1.61 8.49 2.02; Si 3.30 8.26 2.02; Si -0.08 3.47 2.02"}}, {"copies": 5, "per_nm²": 5.1, "each_further_copy_eV": {"rev-vdW-DF2": -0.53, "r²SCAN+rVV10": -0.55, "optB88-vdW": -0.46, "RPBE": 0.19, "range": "0.74 eV, 171% of their mean size (0.09 eV without RPBE)", "signs": "differ, but only by RPBE's"}, "mean_of_all_copies_eV": {"rev-vdW-DF2": -1.17, "r²SCAN+rVV10": -1.27, "optB88-vdW": -1.05, "RPBE": -0.57}, "in_rev-vdW-DF2": {"copies_by_their_bonds": {"H to 1 Ru; Si to 2 Ru": 2, "H to 1 Ru; Si to 2 Ru and 1 Si": 2, "Si to 1 Ru": 1}, "bonds_to_the_slab_Å": {"H–Ru": "1.73 to 1.77", "Si–Ru": "2.41 to 2.63", "Si–Si": "2.82"}, "to_the_nearest_other_copy_Å": "2.86 to 4.25", "contacts_of_bonding_length_between_copies": {"Si–Si": 1}, "mean_bader_charge_e": 0.12, "work_function_eV": 5.02, "largest_move_of_a_slab_atom_Å": 0.26, "the_last_copy_is_bonded": "Si to 1 Ru", "the_last_copy's_wavenumbers_cm-1": "83 138 257 266 540 554 883 918 919 2069 2072 2095", "structure_Å": "Si 5.13 3.64 2.04; Si 3.66 8.31 2.00; Si -0.16 3.84 2.00; Si 3.45 1.32 2.02; Si 7.81 7.45 2.38"}}, {"copies": 6, "per_nm²": 6.2, "each_further_copy_eV": {"rev-vdW-DF2": -0.58, "r²SCAN+rVV10": -0.61, "optB88-vdW": -0.52, "RPBE": 0.17, "range": "0.78 eV, 166% of their mean size (0.09 eV without RPBE)", "signs": "differ, but only by RPBE's"}, "mean_of_all_copies_eV": {"rev-vdW-DF2": -1.07, "r²SCAN+rVV10": -1.16, "optB88-vdW": -0.96, "RPBE": -0.45}, "in_rev-vdW-DF2": {"copies_by_their_bonds": {"H to 1 Ru; Si to 2 Ru and 1 Si": 4, "Si to 1 Ru": 2}, "bonds_to_the_slab_Å": {"H–Ru": "1.74 to 1.75", "Si–Ru": "2.41 to 2.57", "Si–Si": "2.79 to 2.88"}, "to_the_nearest_other_copy_Å": "2.86 to 3.97", "contacts_of_bonding_length_between_copies": {"Si–Si": 2}, "mean_bader_charge_e": 0.14, "work_function_eV": 5.03, "largest_move_of_a_slab_atom_Å": 0.27, "the_last_copy_is_bonded": "Si to 1 Ru", "the_last_copy's_wavenumbers_cm-1": "106 132 262 264 528 549 880 912 927 2082 2095 2111", "structure_Å": "Si 7.11 5.82 2.02; Si 5.04 3.85 2.02; Si 3.42 8.12 2.02; Si 1.36 6.14 2.02; Si -0.95 2.04 2.38; Si 2.64 0.35 2.38"}}, {"copies": 7, "per_nm²": 7.2, "mean_of_all_copies_eV": {"rev-vdW-DF2": -0.81, "r²SCAN+rVV10": -0.89, "optB88-vdW": -0.72, "RPBE": -0.19}, "in_rev-vdW-DF2": {"copies_by_their_bonds": {"H to 1 Ru; Si to 2 Ru and 1 Si": 3, "Si to 1 Ru": 1, "H to 1 Ru; Si to 1 Ru and 1 Si": 1, "H to 1 Ru; Si to 2 Ru": 1, "Si to 1 Si": 1}, "bonds_to_the_slab_Å": {"H–Ru": "1.68 to 1.75", "Si–Ru": "2.36 to 2.54", "Si–Si": "2.42 to 2.92"}, "to_the_nearest_other_copy_Å": "2.79 to 3.35", "contacts_of_bonding_length_between_copies": {"Si–Si": 2, "H–Si": 1}, "mean_bader_charge_e": 0.13, "work_function_eV": 4.62, "largest_move_of_a_slab_atom_Å": 1.03, "the_last_copy_is_bonded": "H to 1 Ru; Si to 2 Ru and 1 Si", "the_last_copy's_wavenumbers_cm-1": "164 214 321 471 525 567 678 947 985 1661 2097 2105", "structure_Å": "Si 7.45 0.67 2.26; Si 6.15 3.76 2.34; Si 3.24 0.98 1.99; Si -1.64 8.16 1.98; Si 5.10 7.34 3.36; Si 0.02 3.91 2.00; Si 2.04 5.83 1.97"}}, {"copies": 8, "per_nm²": 8.2, "mean_of_all_copies_eV": {"rev-vdW-DF2": -0.51, "r²SCAN+rVV10": -0.56, "optB88-vdW": -0.41, "RPBE": 0.14}, "in_rev-vdW-DF2": {"copies_by_their_bonds": {"H to 1 Ru; Si to 2 Ru and 1 Si": 4, "Si to 1 Ru and 1 Si": 2, "Si to 1 Ru": 1, "Si to 1 Si": 1}, "bonds_to_the_slab_Å": {"H–Ru": "1.67 to 1.73", "Si–Ru": "2.40 to 2.60", "Si–Si": "2.43 to 2.92"}, "to_the_nearest_other_copy_Å": "2.56 to 3.24", "contacts_of_bonding_length_between_copies": {"Si–Si": 3}, "mean_bader_charge_e": 0.1, "work_function_eV": 4.83, "largest_move_of_a_slab_atom_Å": 0.91, "the_last_copy_is_bonded": "Si to 1 Ru and 1 Si", "the_last_copy's_wavenumbers_cm-1": "164 186 270 416 518 552 843 945 948 2015 2085 2151", "structure_Å": "Si 2.23 8.28 2.36; Si 8.11 1.12 2.02; Si 1.35 5.83 2.01; Si 2.56 1.23 2.47; Si 5.22 3.93 1.92; Si -1.91 8.44 2.03; Si 5.27 6.86 3.30; Si -1.02 3.44 2.41"}}, {"copies": 9, "per_nm²": 9.3, "mean_of_all_copies_eV": {"rev-vdW-DF2": -0.21, "r²SCAN+rVV10": -0.26, "optB88-vdW": -0.12, "RPBE": 0.48}, "in_rev-vdW-DF2": {"copies_by_their_bonds": {"Si to 1 Si": 3, "H to 1 Ru (×2); Si to 2 Ru and 2 Si": 2, "Si to 1 Ru": 1, "H to 1 Ru; Si to 1 Ru and 1 Si": 1, "H to 1 Ru; Si to 2 Ru and 1 Si": 1, "H to 1 Ru; Si to 2 Ru and 2 Si": 1}, "bonds_to_the_slab_Å": {"H–Ru": "1.66 to 1.71", "Si–Ru": "2.34 to 2.60", "Si–Si": "2.25 to 2.92"}, "to_the_nearest_other_copy_Å": "2.52 to 3.57", "contacts_of_bonding_length_between_copies": {"Si–Si": 1}, "mean_bader_charge_e": 0.06, "work_function_eV": 4.81, "largest_move_of_a_slab_atom_Å": 1.11, "the_last_copy_is_bonded": "H to 1 Ru; Si to 2 Ru and 2 Si", "the_last_copy's_wavenumbers_cm-1": "188 249 305 441 517 665 762 924 1131 1701 2168 2224", "structure_Å": "Si 0.22 0.21 3.50; Si 1.88 5.11 2.37; Si -0.36 7.94 1.98; Si 6.58 2.48 2.71; Si 7.43 5.68 1.52; Si 2.81 8.94 1.49; Si 4.71 7.04 3.37; Si -0.01 3.47 2.01; Si 3.37 1.62 1.94"}}], "denser_layers": "With 10 copies DFT's relaxations left no such layer: a copy broke up (1 start). Beyond 8 in the cell further copies bind over 3.5 eV more weakly than a lone one in rev-vdW-DF2, so those rows are forced packings. A real layer may saturate well before that, or take up more by rebuilding the face further.", "whether_the_methods_agree_on_further_copies": {"margin_eV": 0.05, "on_each_member's_sign": {"agree": 4, "disagree": 2}, "on_each_pair's_order": {"agree": 8, "disagree": 0, "too_close_to_tell": 7}}, "doubts": ["Some of these results are doubtful; see the notes after them."], "notes_on_the_results": {"doubts": ["With 7, 8, 9 in the cell, atoms of the slab move by up to 1.1 Å, which the listed structures don't show. So those energies include a lifting of atoms or a rebuilding of the face, which wasn't searched for itself. They can lie several eV a cell above the lowest, so no further copy's energy is listed between such a row and the next."]}, "run_times": ["a search for a fragment's layers with the learned potential PET-MAD (104 atoms): 2,136 s on 16 vCPUs (AMD EPYC).", "anneals by molecular dynamics, and relaxations with a learned potential, and not DFT, 10 runs (68 to 104 atoms): 93 to 121 s each on one shared H100.", "relaxations with a learned potential, and not DFT, 10 runs (68 to 104 atoms): 1 to 4 s each on one shared H100.", "rev-vdW-DF2 relaxation of a slab in our DFT code, 33 runs (64 to 104 atoms): 22 to 457 s each on 16 vCPUs (AMD EPYC).", "rev-vdW-DF2 single point on a slab in our DFT code, with a search for lower electronic states, 11 runs (64 to 100 atoms): 13 to 322 s each on 16 vCPUs (AMD EPYC).", "r²SCAN+rVV10 single point on a slab in our DFT code, with a search for lower electronic states, 10 runs (64 to 100 atoms): 57 to 136 s each on 16 vCPUs (AMD EPYC).", "optB88-vdW single point on a slab in our DFT code, with a search for lower electronic states, 10 runs (64 to 100 atoms): 25 to 49 s each on 16 vCPUs (AMD EPYC).", "RPBE single point on a slab in our DFT code, with a search for lower electronic states, 10 runs (64 to 100 atoms): 15 to 39 s each on 16 vCPUs (AMD EPYC).", "rev-vdW-DF2 force constants of an adsorbate by finite differences in our DFT code, 9 runs (68 to 100 atoms): 223 to 293 s each on 16 vCPUs (AMD EPYC)."]}